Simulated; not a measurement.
{"step": "Ru(CH3)* + O* → Ru(CH2)* + OH*", "face": "Ru(0001)", "about": "Part of a network of reactions for the thermal atomic layer deposition of Ru on itself. The slab was cut from the crystal at rev-vdW-DF2's lattice (a = 2.711, c = 4.276 Å), and is 6.4 Å thick, with its lowest 50% of atoms held. In rev-vdW-DF2's tests of this slab with Cl, CO and an adatom, a finer k-mesh than the energies' moved an energy of adsorption by up to 0.01 eV (0.5%), a wider cell (where the site was the same) by 0.01 eV (0.6%), and more held layers by 0.07 eV (3.3%), where the percentages are of those energies' mean size.", "method": "Plane-wave PAW DFT in our DFT code. rev-vdW-DF2 made the structures and vibrations, from starts that learned potentials proposed, and r²SCAN+rVV10, optB88-vdW and RPBE are single points on those structures. optB88-vdW is close kin to rev-vdW-DF2, so their agreement shows little, and RPBE has no dispersion, so it binds large fragments too weakly. A star marks what is adsorbed. Each fragment is alone in its cell on a clean face, where a film that grows is crowded and rough. Energies are electronic, with no zero-point energy unless they say so. The slab is Ru64, with its lowest 32 atoms held, in a cell of 1.02 nm² by 22.5 Å, with a dipole correction. Its k-mesh is 2×2 shifted for structures and 3×3 shifted for energies, which are extrapolated from a Gaussian smearing of 0.2 eV. Each energy had a search for lower electronic states. rev-vdW-DF2's also tested for a magnet, and the other methods have spin only where it found one. Wavenumbers are with the slab held still, so by the reduced mass the stretch of a bond to one of its atoms is too low, by up to about half where that atom is much the lighter. Reactants and products are each at their lowest found, and apart, from runs that aren't among those timed here. Atoms count as bonded within 1.22 times the sum of their covalent radii plus 0.1 Å, and hollows of different stacking aren't told apart.", "search": "The learned potential PET-MAD began 18 scans and 40 guesses with the bonds half made, and refined the lowest, which it also tried at 24 other places. Another learned potential climbed from 32 copies of the lowest tops. DFT tried 2 of the lowest paths, and a lower one may exist. Moves between sites and conformers are taken to be faster than the step. One calculator jumped between all these structures, which is the likely cause of any warning on its trajectory's energy.", "known_errors": ["Against 15 barriers of small molecules on Ru, Rh, Ir and NiAl, derived from measurements (three are those of functionals that match molecular beams, one of them RPBE), the mean absolute error was 0.41 eV (46% of the mean size) in rev-vdW-DF2, 0.50 (55%) in r²SCAN+rVV10, 0.35 (39%) in optB88-vdW and 0.16 (18%) in RPBE. On average rev-vdW-DF2 put the 7 from the gas 0.56 eV (77%) too low, the 5 splittings on the surface 0.29 eV (31%) too low and the 3 recombinations 0.28 eV (22%) too high. In rev-vdW-DF2, 29 differences between them of over 0.2 eV (0.87 on average) were 58% off, and 86% had the right sign. So rev-vdW-DF2 missed our pass mark (0.2 eV and 25%, with differences under 50% off and 85% right in sign). RPBE met it. Trends between faces are barely tested. No measured case had a halogen, a precursor or a large ligand, or was on Mo or a silicide.", "In all 26 whole reactions that were checked against tabulated enthalpies (of metal halides, carbonyls and RuO₄), all four methods put the way from the gaseous precursor to the film too far uphill, by a mean 1.6 to 1.9 eV a molecule (47% to 57% of the mean size). Their spread doesn't show this error, and how it's shared among the steps is unknown.", "A random 162 steps were searched again on PET-MAD alone, about three times as hard and from another seed. In rev-vdW-DF2 its top was over 0.1 eV lower (about 14% of a typical barrier) in 24, and that much higher in 11. Only 10 of the lower ones were converged saddles that lead to the products, and those were at most 0.5 eV lower.", "As a test of the program alone, VASP made r²SCAN+rVV10 single points on the same structures for 1099 steps of smaller fragments without spin. Its barriers differed from our DFT code's by a mean 0.004 eV (0.6% of their mean size), and by at most 0.03."], "outcome": "The top is a saddle that was converged on DFT's forces, with a negative curvature along its mode. DFT relaxations from its two sides gave the structures before and after it. Those could stop at 0.05 eV/Å, so either may be a shelf and no true minimum.", "top_above_the_reactants_eV": {"rev-vdW-DF2": 1.43, "r²SCAN+rVV10": 1.5, "optB88-vdW": 1.52, "RPBE": 1.7, "range": "0.27 eV, 18% of their mean size (0.09 eV without RPBE)"}, "reaction_energy_eV": {"rev-vdW-DF2": 0.65, "r²SCAN+rVV10": 0.65, "optB88-vdW": 0.72, "RPBE": 0.89, "range": "0.24 eV, 33% of their mean size (0.07 eV without RPBE)", "signs": "agree"}, "rates": {"about": "By transition-state theory, at kT/h over the highest in free energy of the top and the two sides, with no tunnelling, diffusion or count of equivalent paths. Where two fragments meet, a constant is per site, and is to be multiplied by both coverages. The adsorbate's atoms vibrate harmonically on a rigid slab, with imaginary modes and those under 50 cm⁻¹ raised to that, which understates the entropy of what is loosely bound.", "°C": [200, 300, 400], "forward": {"rev-vdW-DF2_zero_point_change_to_the_top_eV": -0.14, "rev-vdW-DF2_prefactor_over_the_top_at_300_°C_per_s": "3.0e+11", "log10_rate_constant_per_s": {"rev-vdW-DF2": [-2.3, 0.1, 1.8], "r²SCAN+rVV10": [-3.1, -0.5, 1.3], "optB88-vdW": [-3.3, -0.7, 1.1], "RPBE": [-5.2, -2.3, -0.3], "range": [2.9, 2.4, 2.1], "range_without_RPBE": [1.0, 0.8, 0.7]}}, "backward": {"rev-vdW-DF2_zero_point_change_to_the_top_eV": -0.13, "rev-vdW-DF2_prefactor_over_the_top_at_300_°C_per_s": "2.6e+12", "log10_rate_constant_per_s": {"rev-vdW-DF2": [5.6, 6.8, 7.6], "r²SCAN+rVV10": [4.8, 6.1, 7.1], "optB88-vdW": [5.2, 6.5, 7.4], "RPBE": [5.2, 6.4, 7.3], "range": [0.8, 0.7, 0.5], "range_without_RPBE": [0.8, 0.7, 0.5]}}}, "in_rev-vdW-DF2": {"apart": {"Ru(CH3)*": "Ru to 3 Ru", "O*": "O to 3 Ru", "Ru(CH2)*": "Ru to 3 Ru; C to 1 Ru", "OH*": "O to 3 Ru"}, "along_the_path": {"before": {"eV_against_the_top_on_the_structures_mesh": -1.14, "parting_C2–H3_Å": 1.1, "forming_H3–O6_Å": 2.78, "bonded": "Ru to 3 Ru; O to 3 Ru"}, "top": {"eV_against_the_top_on_the_structures_mesh": 0.0, "parting_C2–H3_Å": 1.43, "forming_H3–O6_Å": 1.25, "bonded": "Ru to 3 Ru; C to 1 Ru; O to 3 Ru"}, "after": {"eV_against_the_top_on_the_structures_mesh": -0.65, "parting_C2–H3_Å": 3.14, "forming_H3–O6_Å": 0.97, "bonded": "Ru to 3 Ru; C to 1 Ru; O to 3 Ru"}}, "at_the_top": {"bonds_to_the_slab_Å": {"Ru1–Ru(s)": [2.36, 2.37, 2.51], "C2–Ru(s)": [2.18], "O6–Ru(s)": [2.07, 2.07, 2.37]}, "own_bonds_Å": {"Ru1–C2": 2.07, "C2–H4": 1.11, "C2–H5": 1.11, "H3–O6": 1.25}, "bader_charge_e": -0.83, "bader_charges_e": {"Ru1": 0.17, "C2": -0.53, "H3": 0.41, "H4": 0.03, "H5": 0.03, "O6": -0.94}, "work_function_eV": {"clean": 5.3, "with_it": 4.79}, "d_band_centre_of_the_bonded_atoms_when_clean_eV": -1.46, "largest_move_of_a_slab_atom_Å": 0.16, "wavenumbers_cm-1": "1496i 121 125 178 207 248 300 436 480 542 616 668 685 1120 1158 1286 2871 2957", "structure_Å": "Ru1 0.00 0.00 1.80; C2 1.75 -1.01 2.28; H3 2.94 -1.70 1.90; H4 1.37 -1.86 2.89; H5 2.29 -0.26 2.89; O6 3.96 -2.29 1.48; Ru(s) 0.19 1.60 0.07; Ru(s) 1.61 -0.93 0.10; Ru(s) -1.29 -0.97 0.07; Ru(s) 2.87 -3.25 0.01; Ru(s) 5.59 -3.23 0.04; Ru(s) 4.25 -0.86 0.01"}}, "run_times": ["a search for a fragment's poses with the learned potential PET-MAD (69 atoms): 164 s on 16 vCPUs (AMD EPYC).", "a search for a step's saddles with the learned potential PET-MAD (70 atoms): 595 s on 16 vCPUs (AMD EPYC).", "rev-vdW-DF2 search for a saddle and its ends in our DFT code, with the learned potential PET-MAD choosing the steps (70 atoms): 538 s on 16 vCPUs (AMD EPYC).", "rev-vdW-DF2 relaxation of a slab in our DFT code (64 atoms): 29 s on 16 vCPUs (AMD EPYC).", "rev-vdW-DF2 single point on a slab in our DFT code, with a search for lower electronic states, 3 runs (64 to 70 atoms): 16 to 310 s each on 16 vCPUs (AMD EPYC).", "r²SCAN+rVV10 single point on a slab in our DFT code, with a search for lower electronic states, 2 runs (64 to 70 atoms): 130 to 215 s each on 16 vCPUs (AMD EPYC).", "optB88-vdW single point on a slab in our DFT code, with a search for lower electronic states, 2 runs (64 to 70 atoms): 32 to 56 s each on 16 vCPUs (AMD EPYC).", "RPBE single point on a slab in our DFT code, with a search for lower electronic states, 2 runs (64 to 70 atoms): 24 to 70 s each on 16 vCPUs (AMD EPYC, Intel Xeon).", "searches for saddles and their ends with a learned potential, and not DFT (70 atoms): 15 s on one shared H100.", "rev-vdW-DF2 force constants of an adsorbate by finite differences in our DFT code (70 atoms): 412 s on 16 vCPUs (AMD EPYC)."]}